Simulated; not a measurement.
{"title": "Os dissolved in TiSi", "series": ["Guests in TiSi, between the sites", "Guests in TiSi, on the Si site", "Guests in TiSi, on the Ti site", "Os in silicides, between the sites", "Os in silicides, on a metal's site", "Os in silicides, on a non-metal's site"], "method": "Plane-wave PAW DFT in our DFT code, in a neutral periodic cell of the ideal crystal, of fixed size, at 0 K, with no zero-point energy or spin–orbit coupling. The learned potential PET-MAD-S 1.6 proposed starting structures, and gives none of the values. r²SCAN relaxed them with quicker settings: a 2×2×2 k-mesh, a smearing of 0.2 eV, coarser grids, larger cores for a host's late metals, and plane waves that fade out around 390 eV. r²SCAN's energies are single points at those structures, on a 6×6×5 mesh (interpolated from a coarser one) with that cutoff at 570 eV and a search for lower electronic and magnetic states, and are extrapolated from a smearing of 0.1 eV to none. PBEsol, RPBE and optB86b-vdW gave single points on the coarse mesh, with spin only where r²SCAN has moments and with those structures stretched to each one's own lattice, and take r²SCAN's correction for the mesh.", "definitions": "A solution energy is that of putting one guest atom in the crystal, and is positive where that costs energy. The guest comes from hexagonal close-packed Os. A removed host atom goes to a reservoir at either of two limits. Each is where the host meets that pure element (hexagonal close-packed Ti; diamond-cubic Si) or, if that comes first, where the other element's vacancies cost nothing. Each method has its own limits, which are named as in r²SCAN. These are outer bounds, which ignore antisites, the host's other compounds and any that the guest would form. A relaxation volume is by how much the defect would swell the crystal at a fixed shape (which the bulk modulus also assumes), from the cell's pressure. The strain energy is roughly what that swelling would take off the solution energy, and hasn't been taken off. A route's highest saddle includes the making of any vacancy, and so is its activation energy in equilibrium, along its easiest direction. Routes and sites that aren't listed aren't compared, and may be lower.", "known_errors": "These solution energies haven't been checked against measurements. Interstitials' barriers in compounds haven't been checked against measurements. In compounds, activation energies were on average 51% off the measured ones, and 9 of 10 were too high. That misses our mark for the values. In tests, a final mesh 1.6 times as dense moved 9 solution energies by 0.03 eV on average (0.9% of their size, and 0.06 eV at most). Cells of twice the size moved 15 solution energies by 0.05 eV on average (1.4% of their size, and 0.19 eV at most). VASP in our DFT code's place moved 9 solution energies by 0.01 eV on average (0.3% of their size, and 0.03 eV at most).", "host": {"name": "TiSi", "structure": "FeB type", "space_group": "Pnma (62)", "r²SCAN lattice constants, Å": [6.507, 3.631, 4.99], "r²SCAN bulk modulus, GPa": 155, "supercell": "96 sites, at least 11.91 Å from their images", "formation energy, eV per atom": {"r²SCAN": -0.8, "PBEsol": -0.85, "RPBE": -0.74, "optB86b-vdW": -0.77}, "r²SCAN mean Bader charges, e": {"Ti": 1.26, "Si": -1.26}, "r²SCAN chemical potentials, in eV from the pure elements'": {"Ti-rich": {"Ti": 0.0, "Si": -1.61}, "Si-rich": {"Ti": -1.61, "Si": 0.0}}}, "sites": {"on the Ti site": {"solution energy, eV": {"against pure Ti": {"r²SCAN": 2.14, "PBEsol": 2.12, "RPBE": 2.04, "optB86b-vdW": 2.13}, "Ti-rich": {"r²SCAN": 2.14, "PBEsol": 2.12, "RPBE": 2.04, "optB86b-vdW": 2.13}, "Si-rich": {"r²SCAN": 0.53, "PBEsol": 0.41, "RPBE": 0.56, "optB86b-vdW": 0.58}}, "agreement": "r²SCAN, PBEsol, RPBE and optB86b-vdW put its value against pure Ti from 2.04 to 2.14 eV, a spread of 5% of r²SCAN's value.", "in r²SCAN": {"guest's nearest atoms' distances, Å": {"Si": [2.5, 2.51, 2.52, 2.54, 2.55, 2.71, 2.71], "Ti": [3.22, 3.23, 3.23, 3.24, 3.24, 3.25]}, "guest's Bader charge, e": -0.96, "guest's Bader volume, Å³": 20.6, "guest's moment, μB": 0.0, "relaxation volume, Å³": -4.0, "those distances in the perfect crystal, Å": {"Si": [2.56, 2.57, 2.57, 2.57, 2.57, 2.72, 2.76], "Ti": [3.19, 3.19, 3.23, 3.23, 3.23, 3.23]}, "guest's distance from the site, Å": 0.04, "largest move of a host atom, Å": 0.07, "strain energy of the fixed cell, eV": 0.01, "atoms around the guest (x y z from it, Å)": "Si -0.86 0.01 -2.35; Si 1.75 -1.80 0.07; Si 1.74 1.83 0.07; Si -1.42 -1.79 1.11; Si -1.41 1.82 1.10; Si -0.86 0.01 2.57; Si 2.34 0.01 -1.37; Ti -2.34 -1.81 -1.28; Ti 0.94 -1.81 2.50; Ti 0.93 -1.83 -2.50; Ti -2.34 1.83 -1.28; Ti 0.93 1.85 -2.50; Ti 0.94 1.84 2.50; Ti 3.18 0.01 1.23; Ti -3.28 0.01 1.20"}}, "on the Si site": {"solution energy, eV": {"against pure Si": {"r²SCAN": 1.71, "PBEsol": 2.03, "RPBE": 1.63, "optB86b-vdW": 1.76}, "Ti-rich": {"r²SCAN": 0.1, "PBEsol": 0.32, "RPBE": 0.15, "optB86b-vdW": 0.22}, "Si-rich": {"r²SCAN": 1.71, "PBEsol": 2.03, "RPBE": 1.63, "optB86b-vdW": 1.76}}, "agreement": "r²SCAN, PBEsol, RPBE and optB86b-vdW put its value against pure Si from 1.63 to 2.03 eV, a spread of 23% of r²SCAN's value.", "in r²SCAN": {"guest's nearest atoms' distances, Å": {"Si": [2.44, 2.44], "Ti": [2.49, 2.53, 2.53, 2.62, 2.62, 2.72, 2.85]}, "guest's Bader charge, e": -2.04, "guest's Bader volume, Å³": 23.3, "guest's moment, μB": 0.0, "relaxation volume, Å³": 6.4, "those distances in the perfect crystal, Å": {"Si": [2.39, 2.39], "Ti": [2.56, 2.57, 2.57, 2.57, 2.57, 2.72, 2.76]}, "guest's distance from the site, Å": 0.16, "largest move of a host atom, Å": 0.09, "strain energy of the fixed cell, eV": 0.01, "atoms around the guest (x y z from it, Å)": "Si -0.45 1.83 1.54; Si -0.45 -1.83 1.54; Ti 0.97 0.00 -2.30; Ti -1.30 1.90 -1.04; Ti -1.30 -1.90 -1.04; Ti 1.91 1.79 0.18; Ti 1.91 -1.79 0.18; Ti -2.28 0.00 1.50; Ti 0.97 0.00 2.68; Si -3.06 0.00 -0.95"}}, "added, as an interstitial": {"solution energy, eV": {"r²SCAN": 4.22, "PBEsol": 4.34, "RPBE": 3.96, "optB86b-vdW": 4.21}, "agreement": "r²SCAN, PBEsol, RPBE and optB86b-vdW put it from 3.96 to 4.34 eV, a spread of 9% of r²SCAN's value.", "in r²SCAN": {"form": "The guest lies off the sites, 1.97 Å from the nearest.", "guest's nearest atoms' distances, Å": {"Si": [2.32, 2.43, 2.46, 2.46], "Ti": [2.38, 2.38, 2.38, 2.44]}, "guest's Bader charge, e": -1.97, "guest's Bader volume, Å³": 20.3, "guest's moment, μB": 0.0, "relaxation volume, Å³": 25.2, "atoms around the guest (x y z from it, Å)": "Si -1.14 0.00 -2.02; Ti 0.50 -2.12 -0.94; Ti 0.50 2.12 -0.94; Ti -2.28 0.00 0.68; Si 2.26 0.00 -0.88; Ti 1.56 0.00 1.88; Si -0.46 -1.80 1.62; Si -0.46 1.80 1.62; Si -1.07 0.00 3.14; Si 2.83 -1.87 0.55; Si 2.84 1.87 0.55", "strain energy of the fixed cell, eV": 0.22}}}, "compared": {"Ti-rich": {"lowest of these sites": {"r²SCAN": "Si site", "PBEsol": "Si site", "RPBE": "Si site", "optB86b-vdW": "Si site"}, "each route's highest saddle over the guest on its lowest site, eV": {"as an interstitial": {"r²SCAN": 5.62, "PBEsol": 5.34, "RPBE": 5.2, "optB86b-vdW": 5.29}, "by Ti vacancies": {"r²SCAN": 8.23, "PBEsol": 8.04, "RPBE": 7.57, "optB86b-vdW": 7.88}}, "lowest of these routes": {"r²SCAN": "as an interstitial", "PBEsol": "as an interstitial", "RPBE": "as an interstitial", "optB86b-vdW": "as an interstitial"}}, "Si-rich": {"lowest of these sites": {"r²SCAN": "Ti site", "PBEsol": "Ti site", "RPBE": "Ti site", "optB86b-vdW": "Ti site"}, "each route's highest saddle over the guest on its lowest site, eV": {"as an interstitial": {"r²SCAN": 5.18, "PBEsol": 5.26, "RPBE": 4.8, "optB86b-vdW": 4.92}, "by Ti vacancies": {"r²SCAN": 4.57, "PBEsol": 4.53, "RPBE": 4.21, "optB86b-vdW": 4.42}}, "lowest of these routes": {"r²SCAN": "by Ti vacancies", "PBEsol": "by Ti vacancies", "RPBE": "by Ti vacancies", "optB86b-vdW": "by Ti vacancies"}}}, "run_times": ["r²SCAN relaxation of the perfect supercell, in our DFT code (96 atoms): 67 s on 16 vCPUs (AMD EPYC).", "r²SCAN single points at the full cutoff, on the fine mesh with a search for lower electronic states, and on the coarse mesh, in our DFT code, 7 runs (96 to 97 atoms): 29 to 45 s each on one H100.", "single points in PBEsol, RPBE, optB86b-vdW, in our DFT code, 4 runs (96 to 97 atoms): 9 to 21 s each on one H100.", "relaxations of a reference crystal or molecule in each functional, in our DFT code, 8 runs (2 to 8 atoms): 11 to 177 s each on 8 vCPUs (AMD EPYC, AMD EPYC 9755, Intel Xeon Platinum 8259CL).", "a search for single sites' forms with the learned potential PET-MAD-S 1.6, which only proposes structures, 2 runs (96 atoms): 75 to 102 s each on 4 vCPUs (AMD EPYC).", "r²SCAN relaxations of one site, in our DFT code, 2 runs (96 atoms): 133 to 149 s each on 8 vCPUs (AMD EPYC 9755).", "a search for forms and paths with the learned potential PET-MAD-S 1.6, which only proposes structures (97 atoms): 663 s on 8 vCPUs (Intel Xeon).", "a stretch of the search for the lowest path, which is many r²SCAN relaxations and elastic bands, in our DFT code (97 atoms): 180 s on one H100."]}